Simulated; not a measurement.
{"formula": "Ba3Mo2O9", "space_group": "R-3c", "property": "vacancy", "of": {"defect": "Ba vacancy", "charge": 0}, "method": {"name": "r²SCAN supercell, relaxed in a fixed cell", "program": "dft", "known_error": "In 25 pure metals the vacancy's energy was 0.3 eV from the measured one on average and up to 1.1 eV off, and five vacancies other than O's in compounds with a gap were 0.2 to 1.1 eV too low; no alloy or metallic compound was checked, and of magnetic compounds only two oxides, whose O vacancies were 0.3 and 0.9 eV too high."}, "notes": ["It is in a supercell of 84 atoms that repeats every 10.1 Å.", "In the compound the chemical potential of Ba is at most its element's, and wherever it is lower, the vacancy costs less by as much.", "Only the neutral defect was calculated, though in a crystal with a gap a charged one may cost less.", "The remaining notes are on the crystal's structure and ground state.", "In a wide-gap oxide of Ti, V, Nb, Ta, Mo or W, the gap in r²SCAN is typically 0 to 15% below the measured edge of absorption, by our tests."], "caution": "Some of these results are doubtful; see the notes after them.", "structure": {"cell": {"a": 10.131, "c": 13.934}, "sites": [["Ba", "18e", 0.327, 0, 0.25], ["Mo", "12c", 0, 0, 0.1441], ["O", "18e", 0.8537, 0, 0.25], ["O", "36f", 0.0004, 0.161, 0.4102]], "relaxed_in": "r²SCAN", "starting_structure": "a calculated one from the Alexandria database"}, "values": {"formation_energy_with_its_atom_put_in_its_element_eV": 9.07, "element_as": "bcc Ba (space group Im-3m)", "change_of_net_moment_muB": 0.0}, "ground_state": {"method": "r²SCAN", "program": "dft", "energy_above_hull_meV_per_atom": 8, "magnetic_order": "none"}, "notes_on_the_results": {"notes": ["With no atom moved, it would take 10.82 eV in a run without spin, and perhaps far less with spin. In the unrelaxed cell, electrons or holes crowd the bands, for which our own rough estimate has taken 0.15 eV off. Without such corrections, relaxing gains 1.90 eV.", "Relaxing moves the nearest atoms: 12 O by between 0.39 Å inwards and 0.33 Å outwards. That counts only the distance from the site, and the whole move is up to 0.96 Å. The distances that shorten by 0.4 Å or more, to under 3.6 Å, are 1 O–O from 2.72 to 1.47 Å, 1 Mo–O from 4.05 to 3.27 Å, 1 Mo–O from 4.05 to 3.59 Å and 1 O–O from 4.05 to 3.44 Å.", "The crystal's gap in r²SCAN is 3.13 eV, and the vacancy leaves no level deep in it, and no free electrons or holes. Its empty levels lie down to about 0.3 eV under the conduction band.", "A learned potential (PET-OMat) gave DFT its first guess, and found no other low minimum by pushing the atoms around this vacancy. Four further starting structures for DFT had a new bond between two of the vacancy's anions. One of those gave the lowest form. Also relaxed: the same site from a starting structure with bonded anions, 0.31 eV higher (its largest move is O's 0.65 Å and its shortest new contact is O–O at 1.50 Å); the same site from its first guess, 0.46 eV higher (its largest move is O's 0.32 Å); the same site from a starting structure with bonded anions, 0.55 eV higher (its largest move is O's 1.16 Å and its shortest new contact is O–O at 1.46 Å)."]}, "run_times": {"this_property": ["The learned potential PET-OMat, relaxations of a supercell with a vacancy (83 atoms, 1 defect position): 61 s on 16 vCPUs (Intel Xeon).", "r²SCAN relaxation in a fixed cell, 9 runs (9 k-points): from 56 s (83 atoms, 10 steps) to 5.6 min (83 atoms, spin-polarised, 14 steps) on 16 vCPUs, summing to 23 min.", "r²SCAN single point, 18 runs (83 atoms): from 35 s (9 k-points) to 3.8 min (9 k-points, spin-polarised) on 16 vCPUs, summing to 29 min.", "r²SCAN single point, 2 runs (28 atoms): 7 s (27 k-points) and 12 s (54 k-points) on 4 vCPUs (AMD EPYC 9R45).", "Together these used 14 vCPU-hours.", "Its runs, timed or not, include those on the perfect crystal, but not any shared ones behind its element's energy."]}}